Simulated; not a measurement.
{"series": "the passivants of one O vacancy (at O132, a vacancy of O) in a stack of amorphous HfO₂ on monolayer WSe₂, by the passivant", "what_changes": "the passivant", "about": "These values are gathered from the members' own records, and the series may have further members that aren't given here. A pair of members is compared in the methods that have both. The methods disagree on it if two put it in opposite orders, each by more than any stated margin, and it's otherwise too close to tell if one is within that margin. Signs are counted likewise. A percentage is null where the mean size is within the margin. Agreement between methods doesn't show that they're right.", "quantities": [{"quantity": "the binding energy against the free atoms or radicals, in eV, with the Fermi level at mid-gap in monolayer WSe₂", "methods_and_checks": ["Plane-wave PAW DFT, with waves that fade out about a cutoff of 510 eV and end at 561, the one k-point (¼, ¼, ¼) and 0.01 eV of Gaussian smearing. The meta-GGA r²SCAN and the screened hybrid HSE06 each relaxed all the atoms, at a fixed lattice. In this stack r²SCAN has rVV10 and HSE06 has D3(BJ), and the others have no dispersion. In the model that corrects for periodic images, the sheet has its bulk crystal's permittivities over one layer's spacing, and a further 0.6 Å of vacuum, with smoothed edges, parts it from the insulator on each side. That width was fitted to the far atoms' potentials in 58 charged states of such stacks with glasses, and in five with h-BN. The learned potential PET-MAD proposed the forms. Each defect is in its lowest held charge, and a group such as OH is whole unless a note says otherwise. A layer's band edges are calculated apart, in the same functional on a k-mesh, and lined up by the potential at its inner atoms. They are the bulk material's, and lack a thin layer's confinement, though a monolayer's are those of the lone sheet. A crystal's have r²SCAN's shift from spin–orbit coupling, which nothing else has, and a glass's lie in the tails of its bands. Against 10 measured activation energies of H₂'s reaction with dangling bonds and of the H's loss, with zero-point terms, HSE06 was 0.35 eV off on average (16% of their size). That missed our marks, but beat predicting no change between like cases. The others' mean misses were: HISS 0.36 eV (17%), r²SCAN 0.39 eV (18%). At the Si and Ge of a channel, its barriers counted from H₂ in the gas were on average 0.33 eV too low (21%), and its energies to free an H atom 0.48 eV too high (18%). Some of the measured barriers count from H₂ dissolved in the oxide, which could move that first error by 0.1 eV (6%) either way. Those are all in Si, SiGe, SiC or SiO₂, and no other material's, passivant's or step's energy was checked. r²SCAN's anharmonic X–H stretches were on average 2.6% from 12 measured ones, some of them on free surfaces. That failed our check, as it did no better between like cases than predicting no change. Against 10 measured levels of dangling bonds at Si and SiC under SiO₂, HSE06 was 0.58 eV off on average (28% of the gap). That failed our check, as it did no better between like cases than predicting no change. On Si its +1/0 levels were on average 0.31 eV too low (28%), and its 0/−1 levels 0.13 eV too high (12%). On SiC those of a C adatom over a second-layer C, which may not be the measured centre, were 2.01 eV too high (62%). Against 46 measured levels of main-group defects in bulk crystals, placed in the middle of such stacks' channels, HSE06 gave a value for 43, and was 0.13 eV off on average (7% of the gap). That missed our marks, but beat predicting no change between like cases. Against 24 measured levels of transition metals placed likewise, HSE06 was 0.18 eV off on average (13% of the gap). That passed our check. Against 9 measured levels in insulators, which are less surely assigned, HSE06 gave a value for 7, and was 0.54 eV off on average (8% of the insulator's calculated gap), mostly too low. That missed our marks, but beat predicting no change between like cases. Against 36 measured valence offsets at insulators, HSE06 was 0.73 eV off on average (36% of their size), mostly too low. That missed our marks, but beat predicting no change between like cases. HSE06's isotropic hyperfine couplings were a median of 22% from 9 measured ones. That missed our marks, but beat predicting no change between like cases."], "members": [{"member": "2 F", "note": "At mid-gap HSE06 has the charge +2 when bare, and 0 with the passivant. Bare: In HSE06's charge +2 a neighbouring O has moved into the vacant site and left its own, which makes another defect. So a level between such a charge and another joins two different defects. Bare: In HSE06 these atoms have left their sites in the clean stack, by up to 1.5 Å: in charge +2, O162. The energies and levels of such a charge include that rearrangement.", "HSE06": 11.01, "HISS": 10.97, "r²SCAN": 11.81}, {"member": "2 H", "note": "At mid-gap HSE06 has the charge +2 when bare, and +2 with the passivant. In HSE06's charge +4 the passivant has left the vacancy's neighbours, and bonds only to O176 and O195. The stack's own O185 lies within 1.2 Å of the vacant site, so that charge's energies and levels aren't those of an open vacancy. Bare: In HSE06's charge +2 a neighbouring O has moved into the vacant site and left its own, which makes another defect. So a level between such a charge and another joins two different defects. Bare: In HSE06 these atoms have left their sites in the clean stack, by up to 1.5 Å: in charge +2, O162. The energies and levels of such a charge include that rearrangement. With the passivant: In r²SCAN charge +4 lies 0.53 eV lower, by its relaxation alone, once the defect has moved to a site nearby, which isn't counted here. With the passivant: In HSE06 the far atoms' potential fits the model of charge +4 poorly, so its correction is less sure.", "HSE06": 5.09, "HISS": 5.01, "r²SCAN": 5.24}, {"member": "Cl", "note": "At mid-gap HSE06 has the charge +2 when bare, and +1 with the passivant. Bare: In HSE06's charge +2 a neighbouring O has moved into the vacant site and left its own, which makes another defect. So a level between such a charge and another joins two different defects. Bare: In HSE06 these atoms have left their sites in the clean stack, by up to 1.5 Å: in charge +2, O162. The energies and levels of such a charge include that rearrangement.", "HSE06": 4.6, "HISS": 4.1, "r²SCAN": 4.76}, {"member": "F", "note": "At mid-gap HSE06 has the charge +2 when bare, and +1 with the passivant. In HSE06's charge +1 the passivated vacancy has moved or spread, by the test that the bare one has. Such a charge's energies and levels include that rearrangement. Bare: In HSE06's charge +2 a neighbouring O has moved into the vacant site and left its own, which makes another defect. So a level between such a charge and another joins two different defects. Bare: In HSE06 these atoms have left their sites in the clean stack, by up to 1.5 Å: in charge +2, O162. The energies and levels of such a charge include that rearrangement. With the passivant: In HSE06 these atoms have left their sites in the clean stack, by up to 2.1 Å: in charge +1, F211, O110, O157 and O197. The energies and levels of such a charge include that rearrangement. With the passivant: In charge +1 the atoms ended in different forms in HSE06 and r²SCAN, so part of their difference is one of structure.", "HSE06": 6.39, "HISS": 6.32, "r²SCAN": 6.49}, {"member": "H", "note": "At mid-gap HSE06 has the charge +2 when bare, and +3 with the passivant. In HSE06's charge +3 the passivant has left the vacancy's neighbours, and bonds only to O107. The stack's own O185 lies within 1.2 Å of the vacant site, so that charge's energies and levels aren't those of an open vacancy. Bare: In HSE06's charge +2 a neighbouring O has moved into the vacant site and left its own, which makes another defect. So a level between such a charge and another joins two different defects. Bare: In HSE06 these atoms have left their sites in the clean stack, by up to 1.5 Å: in charge +2, O162. The energies and levels of such a charge include that rearrangement. With the passivant: In r²SCAN charge +3 lies 0.40 eV lower, by its relaxation alone, once the defect has moved to a site nearby, which isn't counted here. With the passivant: In HSE06's charge +3 the stack has rebonded well beyond the defect, and an atom over 5 Å away has moved by over 1 Å. Its energy and levels include that rearrangement. With the passivant: In HSE06 the far atoms' potential fits the model of charge +3 poorly, so its correction is less sure."}, {"member": "N", "note": "At mid-gap HSE06 has the charge +2 when bare, and −1 with the passivant. In HSE06's charge +4, +3 and +2 the passivated vacancy has moved or spread, by the test that the bare one has. Such a charge's energies and levels include that rearrangement. Bare: In HSE06's charge +2 a neighbouring O has moved into the vacant site and left its own, which makes another defect. So a level between such a charge and another joins two different defects. Bare: In HSE06 these atoms have left their sites in the clean stack, by up to 1.5 Å: in charge +2, O162. The energies and levels of such a charge include that rearrangement. With the passivant: In HSE06 these atoms have left their sites in the clean stack, by up to 2.4 Å: in charge +4, O110, O157 and O197; in charge +3, O110 and O157; in charge +2 and +1, O110. The energies and levels of such a charge include that rearrangement. With the passivant: The starts as nitrite, in charge +5, lay too high to count or didn't keep that charge at the defect, in HSE06 too. With the passivant: In HSE06 the far atoms' potential fits the model of charge +4 poorly, so its correction is less sure.", "HSE06": 5.58, "HISS": 5.14, "r²SCAN": 5.99}, {"member": "NH", "note": "At mid-gap HSE06 has the charge +2 when bare, and 0 with the passivant. In HSE06's charge +4 the group has come apart, as H212 has left it. In HSE06's charge +3 the group has come apart, as H212 has left it. In HSE06's charge +2 the group has come apart, as H212 has left it. In HSE06's charge −1 the group has come apart, as H212 has left it. In HSE06's charge −2 the group has come apart, as H212 has left it. In HSE06's charge +4 and +3 the passivated vacancy has moved or spread, by the test that the bare one has. Such a charge's energies and levels include that rearrangement. Bare: In HSE06's charge +2 a neighbouring O has moved into the vacant site and left its own, which makes another defect. So a level between such a charge and another joins two different defects. Bare: In HSE06 these atoms have left their sites in the clean stack, by up to 1.5 Å: in charge +2, O162. The energies and levels of such a charge include that rearrangement. With the passivant: In HSE06 these atoms have left their sites in the clean stack, by up to 2.2 Å: in charge +4, O110 and O157; in charge +3 and +2, O110. The energies and levels of such a charge include that rearrangement. With the passivant: The starts as nitrite, in charge +6, lay too high to count or didn't keep that charge at the defect, in HSE06 too.", "HSE06": 5.58, "HISS": 5.25, "r²SCAN": 5.88}]}, {"quantity": "the energy that passivation takes up, in eV, with atoms exchanged with their elements and the Fermi level at mid-gap in monolayer WSe₂", "methods_and_checks": ["Plane-wave PAW DFT, with waves that fade out about a cutoff of 510 eV and end at 561, the one k-point (¼, ¼, ¼) and 0.01 eV of Gaussian smearing. The meta-GGA r²SCAN and the screened hybrid HSE06 each relaxed all the atoms, at a fixed lattice. In this stack r²SCAN has rVV10 and HSE06 has D3(BJ), and the others have no dispersion. In the model that corrects for periodic images, the sheet has its bulk crystal's permittivities over one layer's spacing, and a further 0.6 Å of vacuum, with smoothed edges, parts it from the insulator on each side. That width was fitted to the far atoms' potentials in 58 charged states of such stacks with glasses, and in five with h-BN. The learned potential PET-MAD proposed the forms. Each defect is in its lowest held charge, and a group such as OH is whole unless a note says otherwise. A layer's band edges are calculated apart, in the same functional on a k-mesh, and lined up by the potential at its inner atoms. They are the bulk material's, and lack a thin layer's confinement, though a monolayer's are those of the lone sheet. A crystal's have r²SCAN's shift from spin–orbit coupling, which nothing else has, and a glass's lie in the tails of its bands. Against 10 measured activation energies of H₂'s reaction with dangling bonds and of the H's loss, with zero-point terms, HSE06 was 0.35 eV off on average (16% of their size). That missed our marks, but beat predicting no change between like cases. The others' mean misses were: HISS 0.36 eV (17%), r²SCAN 0.39 eV (18%). At the Si and Ge of a channel, its barriers counted from H₂ in the gas were on average 0.33 eV too low (21%), and its energies to free an H atom 0.48 eV too high (18%). Some of the measured barriers count from H₂ dissolved in the oxide, which could move that first error by 0.1 eV (6%) either way. Those are all in Si, SiGe, SiC or SiO₂, and no other material's, passivant's or step's energy was checked. r²SCAN's anharmonic X–H stretches were on average 2.6% from 12 measured ones, some of them on free surfaces. That failed our check, as it did no better between like cases than predicting no change. Against 10 measured levels of dangling bonds at Si and SiC under SiO₂, HSE06 was 0.58 eV off on average (28% of the gap). That failed our check, as it did no better between like cases than predicting no change. On Si its +1/0 levels were on average 0.31 eV too low (28%), and its 0/−1 levels 0.13 eV too high (12%). On SiC those of a C adatom over a second-layer C, which may not be the measured centre, were 2.01 eV too high (62%). Against 46 measured levels of main-group defects in bulk crystals, placed in the middle of such stacks' channels, HSE06 gave a value for 43, and was 0.13 eV off on average (7% of the gap). That missed our marks, but beat predicting no change between like cases. Against 24 measured levels of transition metals placed likewise, HSE06 was 0.18 eV off on average (13% of the gap). That passed our check. Against 9 measured levels in insulators, which are less surely assigned, HSE06 gave a value for 7, and was 0.54 eV off on average (8% of the insulator's calculated gap), mostly too low. That missed our marks, but beat predicting no change between like cases. Against 36 measured valence offsets at insulators, HSE06 was 0.73 eV off on average (36% of their size), mostly too low. That missed our marks, but beat predicting no change between like cases. HSE06's isotropic hyperfine couplings were a median of 22% from 9 measured ones. That missed our marks, but beat predicting no change between like cases."], "members": [{"member": "2 F", "note": "At mid-gap HSE06 has the charge +2 when bare, and 0 with the passivant. Bare: In HSE06's charge +2 a neighbouring O has moved into the vacant site and left its own, which makes another defect. So a level between such a charge and another joins two different defects. Bare: In HSE06 these atoms have left their sites in the clean stack, by up to 1.5 Å: in charge +2, O162. The energies and levels of such a charge include that rearrangement.", "HSE06": -9.46, "HISS": -9.68, "r²SCAN": -10.08}, {"member": "2 H", "note": "At mid-gap HSE06 has the charge +2 when bare, and +2 with the passivant. In HSE06's charge +4 the passivant has left the vacancy's neighbours, and bonds only to O176 and O195. The stack's own O185 lies within 1.2 Å of the vacant site, so that charge's energies and levels aren't those of an open vacancy. Bare: In HSE06's charge +2 a neighbouring O has moved into the vacant site and left its own, which makes another defect. So a level between such a charge and another joins two different defects. Bare: In HSE06 these atoms have left their sites in the clean stack, by up to 1.5 Å: in charge +2, O162. The energies and levels of such a charge include that rearrangement. With the passivant: In r²SCAN charge +4 lies 0.53 eV lower, by its relaxation alone, once the defect has moved to a site nearby, which isn't counted here. With the passivant: In HSE06 the far atoms' potential fits the model of charge +4 poorly, so its correction is less sure."}, {"member": "2 La in place of 2 Hf beside it", "note": "At mid-gap HSE06 has the charge +2 when bare, and 0 with the passivant. Bare: In HSE06's charge +2 a neighbouring O has moved into the vacant site and left its own, which makes another defect. So a level between such a charge and another joins two different defects. Bare: In HSE06 these atoms have left their sites in the clean stack, by up to 1.5 Å: in charge +2, O162. The energies and levels of such a charge include that rearrangement.", "HSE06": 0.01}, {"member": "2 N in place of 2 O beside it", "note": "At mid-gap HSE06 has the charge +2 when bare, and +1 with the passivant. Bare: In HSE06's charge +2 a neighbouring O has moved into the vacant site and left its own, which makes another defect. So a level between such a charge and another joins two different defects. Bare: In HSE06 these atoms have left their sites in the clean stack, by up to 1.5 Å: in charge +2, O162. The energies and levels of such a charge include that rearrangement. With the passivant: In HSE06's charge +1 every held start rebonded, so that the defect left the site at which it was made, or spread into the glass. A level to a charge that stayed includes that rearrangement, which needn't be undone when the carrier returns. With the passivant: In r²SCAN charge 0 lies 0.55 eV lower, by its relaxation alone, once the defect has moved to a site nearby, which isn't counted here. With the passivant: In HSE06's charge 0 a neighbouring N has moved into the vacant site and left its own, which makes another defect. So a level between such a charge and another joins two different defects. With the passivant: In HSE06 these atoms have left their sites in the clean stack, by up to 2.0 Å: in charge 0, N212. The energies and levels of such a charge include that rearrangement.", "HSE06": 7.35, "HISS": 7.78, "r²SCAN": 7.17}, {"member": "Cl", "note": "At mid-gap HSE06 has the charge +2 when bare, and +1 with the passivant. Bare: In HSE06's charge +2 a neighbouring O has moved into the vacant site and left its own, which makes another defect. So a level between such a charge and another joins two different defects. Bare: In HSE06 these atoms have left their sites in the clean stack, by up to 1.5 Å: in charge +2, O162. The energies and levels of such a charge include that rearrangement."}, {"member": "F", "note": "At mid-gap HSE06 has the charge +2 when bare, and +1 with the passivant. In HSE06's charge +1 the passivated vacancy has moved or spread, by the test that the bare one has. Such a charge's energies and levels include that rearrangement. Bare: In HSE06's charge +2 a neighbouring O has moved into the vacant site and left its own, which makes another defect. So a level between such a charge and another joins two different defects. Bare: In HSE06 these atoms have left their sites in the clean stack, by up to 1.5 Å: in charge +2, O162. The energies and levels of such a charge include that rearrangement. With the passivant: In HSE06 these atoms have left their sites in the clean stack, by up to 2.1 Å: in charge +1, F211, O110, O157 and O197. The energies and levels of such a charge include that rearrangement. With the passivant: In charge +1 the atoms ended in different forms in HSE06 and r²SCAN, so part of their difference is one of structure.", "HSE06": -5.61, "HISS": -5.68, "r²SCAN": -5.63}, {"member": "H", "note": "At mid-gap HSE06 has the charge +2 when bare, and +3 with the passivant. In HSE06's charge +3 the passivant has left the vacancy's neighbours, and bonds only to O107. The stack's own O185 lies within 1.2 Å of the vacant site, so that charge's energies and levels aren't those of an open vacancy. Bare: In HSE06's charge +2 a neighbouring O has moved into the vacant site and left its own, which makes another defect. So a level between such a charge and another joins two different defects. Bare: In HSE06 these atoms have left their sites in the clean stack, by up to 1.5 Å: in charge +2, O162. The energies and levels of such a charge include that rearrangement. With the passivant: In r²SCAN charge +3 lies 0.40 eV lower, by its relaxation alone, once the defect has moved to a site nearby, which isn't counted here. With the passivant: In HSE06's charge +3 the stack has rebonded well beyond the defect, and an atom over 5 Å away has moved by over 1 Å. Its energy and levels include that rearrangement. With the passivant: In HSE06 the far atoms' potential fits the model of charge +3 poorly, so its correction is less sure."}, {"member": "N", "note": "At mid-gap HSE06 has the charge +2 when bare, and −1 with the passivant. In HSE06's charge +4, +3 and +2 the passivated vacancy has moved or spread, by the test that the bare one has. Such a charge's energies and levels include that rearrangement. Bare: In HSE06's charge +2 a neighbouring O has moved into the vacant site and left its own, which makes another defect. So a level between such a charge and another joins two different defects. Bare: In HSE06 these atoms have left their sites in the clean stack, by up to 1.5 Å: in charge +2, O162. The energies and levels of such a charge include that rearrangement. With the passivant: In HSE06 these atoms have left their sites in the clean stack, by up to 2.4 Å: in charge +4, O110, O157 and O197; in charge +3, O110 and O157; in charge +2 and +1, O110. The energies and levels of such a charge include that rearrangement. With the passivant: The starts as nitrite, in charge +5, lay too high to count or didn't keep that charge at the defect, in HSE06 too. With the passivant: In HSE06 the far atoms' potential fits the model of charge +4 poorly, so its correction is less sure."}, {"member": "NH", "note": "At mid-gap HSE06 has the charge +2 when bare, and 0 with the passivant. In HSE06's charge +4 the group has come apart, as H212 has left it. In HSE06's charge +3 the group has come apart, as H212 has left it. In HSE06's charge +2 the group has come apart, as H212 has left it. In HSE06's charge −1 the group has come apart, as H212 has left it. In HSE06's charge −2 the group has come apart, as H212 has left it. In HSE06's charge +4 and +3 the passivated vacancy has moved or spread, by the test that the bare one has. Such a charge's energies and levels include that rearrangement. Bare: In HSE06's charge +2 a neighbouring O has moved into the vacant site and left its own, which makes another defect. So a level between such a charge and another joins two different defects. Bare: In HSE06 these atoms have left their sites in the clean stack, by up to 1.5 Å: in charge +2, O162. The energies and levels of such a charge include that rearrangement. With the passivant: In HSE06 these atoms have left their sites in the clean stack, by up to 2.2 Å: in charge +4, O110 and O157; in charge +3 and +2, O110. The energies and levels of such a charge include that rearrangement. With the passivant: The starts as nitrite, in charge +6, lay too high to count or didn't keep that charge at the defect, in HSE06 too."}]}, {"quantity": "the level +2/+1 with the passivant, in eV over the valence edge of monolayer WSe₂", "methods_and_checks": ["Plane-wave PAW DFT, with waves that fade out about a cutoff of 510 eV and end at 561, the one k-point (¼, ¼, ¼) and 0.01 eV of Gaussian smearing. The meta-GGA r²SCAN and the screened hybrid HSE06 each relaxed all the atoms, at a fixed lattice. In this stack r²SCAN has rVV10 and HSE06 has D3(BJ), and the others have no dispersion. In the model that corrects for periodic images, the sheet has its bulk crystal's permittivities over one layer's spacing, and a further 0.6 Å of vacuum, with smoothed edges, parts it from the insulator on each side. That width was fitted to the far atoms' potentials in 58 charged states of such stacks with glasses, and in five with h-BN. The learned potential PET-MAD proposed the forms. Each defect is in its lowest held charge, and a group such as OH is whole unless a note says otherwise. A layer's band edges are calculated apart, in the same functional on a k-mesh, and lined up by the potential at its inner atoms. They are the bulk material's, and lack a thin layer's confinement, though a monolayer's are those of the lone sheet. A crystal's have r²SCAN's shift from spin–orbit coupling, which nothing else has, and a glass's lie in the tails of its bands. Against 10 measured activation energies of H₂'s reaction with dangling bonds and of the H's loss, with zero-point terms, HSE06 was 0.35 eV off on average (16% of their size). That missed our marks, but beat predicting no change between like cases. The others' mean misses were: HISS 0.36 eV (17%), r²SCAN 0.39 eV (18%). At the Si and Ge of a channel, its barriers counted from H₂ in the gas were on average 0.33 eV too low (21%), and its energies to free an H atom 0.48 eV too high (18%). Some of the measured barriers count from H₂ dissolved in the oxide, which could move that first error by 0.1 eV (6%) either way. Those are all in Si, SiGe, SiC or SiO₂, and no other material's, passivant's or step's energy was checked. r²SCAN's anharmonic X–H stretches were on average 2.6% from 12 measured ones, some of them on free surfaces. That failed our check, as it did no better between like cases than predicting no change. Against 10 measured levels of dangling bonds at Si and SiC under SiO₂, HSE06 was 0.58 eV off on average (28% of the gap). That failed our check, as it did no better between like cases than predicting no change. On Si its +1/0 levels were on average 0.31 eV too low (28%), and its 0/−1 levels 0.13 eV too high (12%). On SiC those of a C adatom over a second-layer C, which may not be the measured centre, were 2.01 eV too high (62%). Against 46 measured levels of main-group defects in bulk crystals, placed in the middle of such stacks' channels, HSE06 gave a value for 43, and was 0.13 eV off on average (7% of the gap). That missed our marks, but beat predicting no change between like cases. Against 24 measured levels of transition metals placed likewise, HSE06 was 0.18 eV off on average (13% of the gap). That passed our check. Against 9 measured levels in insulators, which are less surely assigned, HSE06 gave a value for 7, and was 0.54 eV off on average (8% of the insulator's calculated gap), mostly too low. That missed our marks, but beat predicting no change between like cases. Against 36 measured valence offsets at insulators, HSE06 was 0.73 eV off on average (36% of their size), mostly too low. That missed our marks, but beat predicting no change between like cases. HSE06's isotropic hyperfine couplings were a median of 22% from 9 measured ones. That missed our marks, but beat predicting no change between like cases."], "members": [{"member": "2 H", "note": "In HSE06 these two charges are never the lowest together. In HSE06's charge +4 the passivant has left the vacancy's neighbours, and bonds only to O176 and O195. The stack's own O185 lies within 1.2 Å of the vacant site, so that charge's energies and levels aren't those of an open vacancy. Bare: In HSE06's charge +2 a neighbouring O has moved into the vacant site and left its own, which makes another defect. So a level between such a charge and another joins two different defects. Bare: In HSE06 these atoms have left their sites in the clean stack, by up to 1.5 Å: in charge +2, O162. The energies and levels of such a charge include that rearrangement. With the passivant: In r²SCAN charge +4 lies 0.53 eV lower, by its relaxation alone, once the defect has moved to a site nearby, which isn't counted here. With the passivant: In HSE06 the far atoms' potential fits the model of charge +4 poorly, so its correction is less sure.", "HSE06": 2.41, "TASK": 2.3, "r²SCAN": 2.03}, {"member": "N", "note": "In HSE06's charge +4, +3 and +2 the passivated vacancy has moved or spread, by the test that the bare one has. Such a charge's energies and levels include that rearrangement. Bare: In HSE06's charge +2 a neighbouring O has moved into the vacant site and left its own, which makes another defect. So a level between such a charge and another joins two different defects. Bare: In HSE06 these atoms have left their sites in the clean stack, by up to 1.5 Å: in charge +2, O162. The energies and levels of such a charge include that rearrangement. With the passivant: In HSE06 these atoms have left their sites in the clean stack, by up to 2.4 Å: in charge +4, O110, O157 and O197; in charge +3, O110 and O157; in charge +2 and +1, O110. The energies and levels of such a charge include that rearrangement. With the passivant: The starts as nitrite, in charge +5, lay too high to count or didn't keep that charge at the defect, in HSE06 too. With the passivant: In HSE06 the far atoms' potential fits the model of charge +4 poorly, so its correction is less sure.", "HSE06": 0.02, "HISS": 0.16, "TASK": -0.23, "r²SCAN": -0.23}]}, {"quantity": "the level +2/0 with the passivant, in eV over the valence edge of monolayer WSe₂", "methods_and_checks": ["Plane-wave PAW DFT, with waves that fade out about a cutoff of 510 eV and end at 561, the one k-point (¼, ¼, ¼) and 0.01 eV of Gaussian smearing. The meta-GGA r²SCAN and the screened hybrid HSE06 each relaxed all the atoms, at a fixed lattice. In this stack r²SCAN has rVV10 and HSE06 has D3(BJ), and the others have no dispersion. In the model that corrects for periodic images, the sheet has its bulk crystal's permittivities over one layer's spacing, and a further 0.6 Å of vacuum, with smoothed edges, parts it from the insulator on each side. That width was fitted to the far atoms' potentials in 58 charged states of such stacks with glasses, and in five with h-BN. The learned potential PET-MAD proposed the forms. Each defect is in its lowest held charge, and a group such as OH is whole unless a note says otherwise. A layer's band edges are calculated apart, in the same functional on a k-mesh, and lined up by the potential at its inner atoms. They are the bulk material's, and lack a thin layer's confinement, though a monolayer's are those of the lone sheet. A crystal's have r²SCAN's shift from spin–orbit coupling, which nothing else has, and a glass's lie in the tails of its bands. Against 10 measured activation energies of H₂'s reaction with dangling bonds and of the H's loss, with zero-point terms, HSE06 was 0.35 eV off on average (16% of their size). That missed our marks, but beat predicting no change between like cases. The others' mean misses were: HISS 0.36 eV (17%), r²SCAN 0.39 eV (18%). At the Si and Ge of a channel, its barriers counted from H₂ in the gas were on average 0.33 eV too low (21%), and its energies to free an H atom 0.48 eV too high (18%). Some of the measured barriers count from H₂ dissolved in the oxide, which could move that first error by 0.1 eV (6%) either way. Those are all in Si, SiGe, SiC or SiO₂, and no other material's, passivant's or step's energy was checked. r²SCAN's anharmonic X–H stretches were on average 2.6% from 12 measured ones, some of them on free surfaces. That failed our check, as it did no better between like cases than predicting no change. Against 10 measured levels of dangling bonds at Si and SiC under SiO₂, HSE06 was 0.58 eV off on average (28% of the gap). That failed our check, as it did no better between like cases than predicting no change. On Si its +1/0 levels were on average 0.31 eV too low (28%), and its 0/−1 levels 0.13 eV too high (12%). On SiC those of a C adatom over a second-layer C, which may not be the measured centre, were 2.01 eV too high (62%). Against 46 measured levels of main-group defects in bulk crystals, placed in the middle of such stacks' channels, HSE06 gave a value for 43, and was 0.13 eV off on average (7% of the gap). That missed our marks, but beat predicting no change between like cases. Against 24 measured levels of transition metals placed likewise, HSE06 was 0.18 eV off on average (13% of the gap). That passed our check. Against 9 measured levels in insulators, which are less surely assigned, HSE06 gave a value for 7, and was 0.54 eV off on average (8% of the insulator's calculated gap), mostly too low. That missed our marks, but beat predicting no change between like cases. Against 36 measured valence offsets at insulators, HSE06 was 0.73 eV off on average (36% of their size), mostly too low. That missed our marks, but beat predicting no change between like cases. HSE06's isotropic hyperfine couplings were a median of 22% from 9 measured ones. That missed our marks, but beat predicting no change between like cases."], "members": [{"member": "2 H", "note": "In HSE06's charge +4 the passivant has left the vacancy's neighbours, and bonds only to O176 and O195. The stack's own O185 lies within 1.2 Å of the vacant site, so that charge's energies and levels aren't those of an open vacancy. Bare: In HSE06's charge +2 a neighbouring O has moved into the vacant site and left its own, which makes another defect. So a level between such a charge and another joins two different defects. Bare: In HSE06 these atoms have left their sites in the clean stack, by up to 1.5 Å: in charge +2, O162. The energies and levels of such a charge include that rearrangement. With the passivant: In r²SCAN charge +4 lies 0.53 eV lower, by its relaxation alone, once the defect has moved to a site nearby, which isn't counted here. With the passivant: In HSE06 the far atoms' potential fits the model of charge +4 poorly, so its correction is less sure.", "HSE06": 1.12, "HISS": 1.21, "TASK": 1.06, "r²SCAN": 0.86}, {"member": "NH", "note": "In HSE06 these two charges are never the lowest together. In HSE06's charge +4 the group has come apart, as H212 has left it. In HSE06's charge +3 the group has come apart, as H212 has left it. In HSE06's charge +2 the group has come apart, as H212 has left it. In HSE06's charge −1 the group has come apart, as H212 has left it. In HSE06's charge −2 the group has come apart, as H212 has left it. In HSE06's charge +4 and +3 the passivated vacancy has moved or spread, by the test that the bare one has. Such a charge's energies and levels include that rearrangement. Bare: In HSE06's charge +2 a neighbouring O has moved into the vacant site and left its own, which makes another defect. So a level between such a charge and another joins two different defects. Bare: In HSE06 these atoms have left their sites in the clean stack, by up to 1.5 Å: in charge +2, O162. The energies and levels of such a charge include that rearrangement. With the passivant: In HSE06 these atoms have left their sites in the clean stack, by up to 2.2 Å: in charge +4, O110 and O157; in charge +3 and +2, O110. The energies and levels of such a charge include that rearrangement. With the passivant: The starts as nitrite, in charge +6, lay too high to count or didn't keep that charge at the defect, in HSE06 too.", "HSE06": -0.42, "HISS": -0.44, "TASK": -0.71, "r²SCAN": -0.76}], "agreement": {"margin": 0.05, "HISS against HSE06": {"on_each_member's_sign": {"agree": 2, "disagree": 0}, "on_each_pair's_order": {"agree": 1, "disagree": 0}, "mean_difference": 0.035, "mean_absolute_difference_as_percent_of_the_mean_size": 7.1, "mean_absolute_difference_in_changes_between_members_as_percent_of_their_mean_size": 7.1}, "TASK against HSE06": {"on_each_member's_sign": {"agree": 2, "disagree": 0}, "on_each_pair's_order": {"agree": 1, "disagree": 0}, "mean_difference": -0.175, "mean_absolute_difference_as_percent_of_the_mean_size": 22.7, "mean_absolute_difference_in_changes_between_members_as_percent_of_their_mean_size": 14.9}, "r²SCAN against HSE06": {"on_each_member's_sign": {"agree": 2, "disagree": 0}, "on_each_pair's_order": {"agree": 1, "disagree": 0}, "mean_difference": -0.3, "mean_absolute_difference_as_percent_of_the_mean_size": 39.0, "mean_absolute_difference_in_changes_between_members_as_percent_of_their_mean_size": 5.2}}}, {"quantity": "the level +1/0 with the passivant, in eV over the valence edge of monolayer WSe₂", "methods_and_checks": ["Plane-wave PAW DFT, with waves that fade out about a cutoff of 510 eV and end at 561, the one k-point (¼, ¼, ¼) and 0.01 eV of Gaussian smearing. The meta-GGA r²SCAN and the screened hybrid HSE06 each relaxed all the atoms, at a fixed lattice. In this stack r²SCAN has rVV10 and HSE06 has D3(BJ), and the others have no dispersion. In the model that corrects for periodic images, the sheet has its bulk crystal's permittivities over one layer's spacing, and a further 0.6 Å of vacuum, with smoothed edges, parts it from the insulator on each side. That width was fitted to the far atoms' potentials in 58 charged states of such stacks with glasses, and in five with h-BN. The learned potential PET-MAD proposed the forms. Each defect is in its lowest held charge, and a group such as OH is whole unless a note says otherwise. A layer's band edges are calculated apart, in the same functional on a k-mesh, and lined up by the potential at its inner atoms. They are the bulk material's, and lack a thin layer's confinement, though a monolayer's are those of the lone sheet. A crystal's have r²SCAN's shift from spin–orbit coupling, which nothing else has, and a glass's lie in the tails of its bands. Against 10 measured activation energies of H₂'s reaction with dangling bonds and of the H's loss, with zero-point terms, HSE06 was 0.35 eV off on average (16% of their size). That missed our marks, but beat predicting no change between like cases. The others' mean misses were: HISS 0.36 eV (17%), r²SCAN 0.39 eV (18%). At the Si and Ge of a channel, its barriers counted from H₂ in the gas were on average 0.33 eV too low (21%), and its energies to free an H atom 0.48 eV too high (18%). Some of the measured barriers count from H₂ dissolved in the oxide, which could move that first error by 0.1 eV (6%) either way. Those are all in Si, SiGe, SiC or SiO₂, and no other material's, passivant's or step's energy was checked. r²SCAN's anharmonic X–H stretches were on average 2.6% from 12 measured ones, some of them on free surfaces. That failed our check, as it did no better between like cases than predicting no change. Against 10 measured levels of dangling bonds at Si and SiC under SiO₂, HSE06 was 0.58 eV off on average (28% of the gap). That failed our check, as it did no better between like cases than predicting no change. On Si its +1/0 levels were on average 0.31 eV too low (28%), and its 0/−1 levels 0.13 eV too high (12%). On SiC those of a C adatom over a second-layer C, which may not be the measured centre, were 2.01 eV too high (62%). Against 46 measured levels of main-group defects in bulk crystals, placed in the middle of such stacks' channels, HSE06 gave a value for 43, and was 0.13 eV off on average (7% of the gap). That missed our marks, but beat predicting no change between like cases. Against 24 measured levels of transition metals placed likewise, HSE06 was 0.18 eV off on average (13% of the gap). That passed our check. Against 9 measured levels in insulators, which are less surely assigned, HSE06 gave a value for 7, and was 0.54 eV off on average (8% of the insulator's calculated gap), mostly too low. That missed our marks, but beat predicting no change between like cases. Against 36 measured valence offsets at insulators, HSE06 was 0.73 eV off on average (36% of their size), mostly too low. That missed our marks, but beat predicting no change between like cases. HSE06's isotropic hyperfine couplings were a median of 22% from 9 measured ones. That missed our marks, but beat predicting no change between like cases."], "members": [{"member": "2 H", "note": "In HSE06 these two charges are never the lowest together. In HSE06's charge +4 the passivant has left the vacancy's neighbours, and bonds only to O176 and O195. The stack's own O185 lies within 1.2 Å of the vacant site, so that charge's energies and levels aren't those of an open vacancy. Bare: In HSE06's charge +2 a neighbouring O has moved into the vacant site and left its own, which makes another defect. So a level between such a charge and another joins two different defects. Bare: In HSE06 these atoms have left their sites in the clean stack, by up to 1.5 Å: in charge +2, O162. The energies and levels of such a charge include that rearrangement. With the passivant: In r²SCAN charge +4 lies 0.53 eV lower, by its relaxation alone, once the defect has moved to a site nearby, which isn't counted here. With the passivant: In HSE06 the far atoms' potential fits the model of charge +4 poorly, so its correction is less sure.", "HSE06": -0.17, "HISS": -0.23, "TASK": -0.17, "r²SCAN": -0.31}, {"member": "2 N in place of 2 O beside it", "note": "Bare: In HSE06's charge +2 a neighbouring O has moved into the vacant site and left its own, which makes another defect. So a level between such a charge and another joins two different defects. Bare: In HSE06 these atoms have left their sites in the clean stack, by up to 1.5 Å: in charge +2, O162. The energies and levels of such a charge include that rearrangement. With the passivant: In HSE06's charge +1 every held start rebonded, so that the defect left the site at which it was made, or spread into the glass. A level to a charge that stayed includes that rearrangement, which needn't be undone when the carrier returns. With the passivant: In r²SCAN charge 0 lies 0.55 eV lower, by its relaxation alone, once the defect has moved to a site nearby, which isn't counted here. With the passivant: In HSE06's charge 0 a neighbouring N has moved into the vacant site and left its own, which makes another defect. So a level between such a charge and another joins two different defects. With the passivant: In HSE06 these atoms have left their sites in the clean stack, by up to 2.0 Å: in charge 0, N212. The energies and levels of such a charge include that rearrangement.", "HSE06": 0.93, "HISS": 1.08, "TASK": 0.88}, {"member": "N", "note": "In HSE06 these two charges are never the lowest together. In HSE06's charge +4, +3 and +2 the passivated vacancy has moved or spread, by the test that the bare one has. Such a charge's energies and levels include that rearrangement. Bare: In HSE06's charge +2 a neighbouring O has moved into the vacant site and left its own, which makes another defect. So a level between such a charge and another joins two different defects. Bare: In HSE06 these atoms have left their sites in the clean stack, by up to 1.5 Å: in charge +2, O162. The energies and levels of such a charge include that rearrangement. With the passivant: In HSE06 these atoms have left their sites in the clean stack, by up to 2.4 Å: in charge +4, O110, O157 and O197; in charge +3, O110 and O157; in charge +2 and +1, O110. The energies and levels of such a charge include that rearrangement. With the passivant: The starts as nitrite, in charge +5, lay too high to count or didn't keep that charge at the defect, in HSE06 too. With the passivant: In HSE06 the far atoms' potential fits the model of charge +4 poorly, so its correction is less sure.", "HISS": 0.39, "r²SCAN": 0.1}]}, {"quantity": "the level +4/+3 with the passivant, in eV over the valence edge of monolayer WSe₂", "methods_and_checks": ["Plane-wave PAW DFT, with waves that fade out about a cutoff of 510 eV and end at 561, the one k-point (¼, ¼, ¼) and 0.01 eV of Gaussian smearing. The meta-GGA r²SCAN and the screened hybrid HSE06 each relaxed all the atoms, at a fixed lattice. In this stack r²SCAN has rVV10 and HSE06 has D3(BJ), and the others have no dispersion. In the model that corrects for periodic images, the sheet has its bulk crystal's permittivities over one layer's spacing, and a further 0.6 Å of vacuum, with smoothed edges, parts it from the insulator on each side. That width was fitted to the far atoms' potentials in 58 charged states of such stacks with glasses, and in five with h-BN. The learned potential PET-MAD proposed the forms. Each defect is in its lowest held charge, and a group such as OH is whole unless a note says otherwise. A layer's band edges are calculated apart, in the same functional on a k-mesh, and lined up by the potential at its inner atoms. They are the bulk material's, and lack a thin layer's confinement, though a monolayer's are those of the lone sheet. A crystal's have r²SCAN's shift from spin–orbit coupling, which nothing else has, and a glass's lie in the tails of its bands. Against 10 measured activation energies of H₂'s reaction with dangling bonds and of the H's loss, with zero-point terms, HSE06 was 0.35 eV off on average (16% of their size). That missed our marks, but beat predicting no change between like cases. The others' mean misses were: HISS 0.36 eV (17%), r²SCAN 0.39 eV (18%). At the Si and Ge of a channel, its barriers counted from H₂ in the gas were on average 0.33 eV too low (21%), and its energies to free an H atom 0.48 eV too high (18%). Some of the measured barriers count from H₂ dissolved in the oxide, which could move that first error by 0.1 eV (6%) either way. Those are all in Si, SiGe, SiC or SiO₂, and no other material's, passivant's or step's energy was checked. r²SCAN's anharmonic X–H stretches were on average 2.6% from 12 measured ones, some of them on free surfaces. That failed our check, as it did no better between like cases than predicting no change. Against 10 measured levels of dangling bonds at Si and SiC under SiO₂, HSE06 was 0.58 eV off on average (28% of the gap). That failed our check, as it did no better between like cases than predicting no change. On Si its +1/0 levels were on average 0.31 eV too low (28%), and its 0/−1 levels 0.13 eV too high (12%). On SiC those of a C adatom over a second-layer C, which may not be the measured centre, were 2.01 eV too high (62%). Against 46 measured levels of main-group defects in bulk crystals, placed in the middle of such stacks' channels, HSE06 gave a value for 43, and was 0.13 eV off on average (7% of the gap). That missed our marks, but beat predicting no change between like cases. Against 24 measured levels of transition metals placed likewise, HSE06 was 0.18 eV off on average (13% of the gap). That passed our check. Against 9 measured levels in insulators, which are less surely assigned, HSE06 gave a value for 7, and was 0.54 eV off on average (8% of the insulator's calculated gap), mostly too low. That missed our marks, but beat predicting no change between like cases. Against 36 measured valence offsets at insulators, HSE06 was 0.73 eV off on average (36% of their size), mostly too low. That missed our marks, but beat predicting no change between like cases. HSE06's isotropic hyperfine couplings were a median of 22% from 9 measured ones. That missed our marks, but beat predicting no change between like cases."], "members": [{"member": "N", "note": "In HSE06's charge +4, +3 and +2 the passivated vacancy has moved or spread, by the test that the bare one has. Such a charge's energies and levels include that rearrangement. Bare: In HSE06's charge +2 a neighbouring O has moved into the vacant site and left its own, which makes another defect. So a level between such a charge and another joins two different defects. Bare: In HSE06 these atoms have left their sites in the clean stack, by up to 1.5 Å: in charge +2, O162. The energies and levels of such a charge include that rearrangement. With the passivant: In HSE06 these atoms have left their sites in the clean stack, by up to 2.4 Å: in charge +4, O110, O157 and O197; in charge +3, O110 and O157; in charge +2 and +1, O110. The energies and levels of such a charge include that rearrangement. With the passivant: The starts as nitrite, in charge +5, lay too high to count or didn't keep that charge at the defect, in HSE06 too. With the passivant: In HSE06 the far atoms' potential fits the model of charge +4 poorly, so its correction is less sure."}, {"member": "NH", "note": "In HSE06's charge +4 the group has come apart, as H212 has left it. In HSE06's charge +3 the group has come apart, as H212 has left it. In HSE06's charge +2 the group has come apart, as H212 has left it. In HSE06's charge −1 the group has come apart, as H212 has left it. In HSE06's charge −2 the group has come apart, as H212 has left it. In HSE06's charge +4 and +3 the passivated vacancy has moved or spread, by the test that the bare one has. Such a charge's energies and levels include that rearrangement. Bare: In HSE06's charge +2 a neighbouring O has moved into the vacant site and left its own, which makes another defect. So a level between such a charge and another joins two different defects. Bare: In HSE06 these atoms have left their sites in the clean stack, by up to 1.5 Å: in charge +2, O162. The energies and levels of such a charge include that rearrangement. With the passivant: In HSE06 these atoms have left their sites in the clean stack, by up to 2.2 Å: in charge +4, O110 and O157; in charge +3 and +2, O110. The energies and levels of such a charge include that rearrangement. With the passivant: The starts as nitrite, in charge +6, lay too high to count or didn't keep that charge at the defect, in HSE06 too.", "HSE06": -1.38, "HISS": -1.58, "TASK": -1.21, "r²SCAN": -1.48}]}, {"quantity": "the level +3/+2 with the passivant, in eV over the valence edge of monolayer WSe₂", "methods_and_checks": ["Plane-wave PAW DFT, with waves that fade out about a cutoff of 510 eV and end at 561, the one k-point (¼, ¼, ¼) and 0.01 eV of Gaussian smearing. The meta-GGA r²SCAN and the screened hybrid HSE06 each relaxed all the atoms, at a fixed lattice. In this stack r²SCAN has rVV10 and HSE06 has D3(BJ), and the others have no dispersion. In the model that corrects for periodic images, the sheet has its bulk crystal's permittivities over one layer's spacing, and a further 0.6 Å of vacuum, with smoothed edges, parts it from the insulator on each side. That width was fitted to the far atoms' potentials in 58 charged states of such stacks with glasses, and in five with h-BN. The learned potential PET-MAD proposed the forms. Each defect is in its lowest held charge, and a group such as OH is whole unless a note says otherwise. A layer's band edges are calculated apart, in the same functional on a k-mesh, and lined up by the potential at its inner atoms. They are the bulk material's, and lack a thin layer's confinement, though a monolayer's are those of the lone sheet. A crystal's have r²SCAN's shift from spin–orbit coupling, which nothing else has, and a glass's lie in the tails of its bands. Against 10 measured activation energies of H₂'s reaction with dangling bonds and of the H's loss, with zero-point terms, HSE06 was 0.35 eV off on average (16% of their size). That missed our marks, but beat predicting no change between like cases. The others' mean misses were: HISS 0.36 eV (17%), r²SCAN 0.39 eV (18%). At the Si and Ge of a channel, its barriers counted from H₂ in the gas were on average 0.33 eV too low (21%), and its energies to free an H atom 0.48 eV too high (18%). Some of the measured barriers count from H₂ dissolved in the oxide, which could move that first error by 0.1 eV (6%) either way. Those are all in Si, SiGe, SiC or SiO₂, and no other material's, passivant's or step's energy was checked. r²SCAN's anharmonic X–H stretches were on average 2.6% from 12 measured ones, some of them on free surfaces. That failed our check, as it did no better between like cases than predicting no change. Against 10 measured levels of dangling bonds at Si and SiC under SiO₂, HSE06 was 0.58 eV off on average (28% of the gap). That failed our check, as it did no better between like cases than predicting no change. On Si its +1/0 levels were on average 0.31 eV too low (28%), and its 0/−1 levels 0.13 eV too high (12%). On SiC those of a C adatom over a second-layer C, which may not be the measured centre, were 2.01 eV too high (62%). Against 46 measured levels of main-group defects in bulk crystals, placed in the middle of such stacks' channels, HSE06 gave a value for 43, and was 0.13 eV off on average (7% of the gap). That missed our marks, but beat predicting no change between like cases. Against 24 measured levels of transition metals placed likewise, HSE06 was 0.18 eV off on average (13% of the gap). That passed our check. Against 9 measured levels in insulators, which are less surely assigned, HSE06 gave a value for 7, and was 0.54 eV off on average (8% of the insulator's calculated gap), mostly too low. That missed our marks, but beat predicting no change between like cases. Against 36 measured valence offsets at insulators, HSE06 was 0.73 eV off on average (36% of their size), mostly too low. That missed our marks, but beat predicting no change between like cases. HSE06's isotropic hyperfine couplings were a median of 22% from 9 measured ones. That missed our marks, but beat predicting no change between like cases."], "members": [{"member": "N", "note": "In HSE06's charge +4, +3 and +2 the passivated vacancy has moved or spread, by the test that the bare one has. Such a charge's energies and levels include that rearrangement. Bare: In HSE06's charge +2 a neighbouring O has moved into the vacant site and left its own, which makes another defect. So a level between such a charge and another joins two different defects. Bare: In HSE06 these atoms have left their sites in the clean stack, by up to 1.5 Å: in charge +2, O162. The energies and levels of such a charge include that rearrangement. With the passivant: In HSE06 these atoms have left their sites in the clean stack, by up to 2.4 Å: in charge +4, O110, O157 and O197; in charge +3, O110 and O157; in charge +2 and +1, O110. The energies and levels of such a charge include that rearrangement. With the passivant: The starts as nitrite, in charge +5, lay too high to count or didn't keep that charge at the defect, in HSE06 too. With the passivant: In HSE06 the far atoms' potential fits the model of charge +4 poorly, so its correction is less sure.", "r²SCAN": -0.86}, {"member": "NH", "note": "In HSE06 these two charges are never the lowest together. In HSE06's charge +4 the group has come apart, as H212 has left it. In HSE06's charge +3 the group has come apart, as H212 has left it. In HSE06's charge +2 the group has come apart, as H212 has left it. In HSE06's charge −1 the group has come apart, as H212 has left it. In HSE06's charge −2 the group has come apart, as H212 has left it. In HSE06's charge +4 and +3 the passivated vacancy has moved or spread, by the test that the bare one has. Such a charge's energies and levels include that rearrangement. Bare: In HSE06's charge +2 a neighbouring O has moved into the vacant site and left its own, which makes another defect. So a level between such a charge and another joins two different defects. Bare: In HSE06 these atoms have left their sites in the clean stack, by up to 1.5 Å: in charge +2, O162. The energies and levels of such a charge include that rearrangement. With the passivant: In HSE06 these atoms have left their sites in the clean stack, by up to 2.2 Å: in charge +4, O110 and O157; in charge +3 and +2, O110. The energies and levels of such a charge include that rearrangement. With the passivant: The starts as nitrite, in charge +6, lay too high to count or didn't keep that charge at the defect, in HSE06 too.", "HSE06": -0.17, "HISS": -0.04, "TASK": -0.35, "r²SCAN": -0.42}]}, {"quantity": "the level 0/−1 with the passivant, in eV over the valence edge of monolayer WSe₂", "methods_and_checks": ["Plane-wave PAW DFT, with waves that fade out about a cutoff of 510 eV and end at 561, the one k-point (¼, ¼, ¼) and 0.01 eV of Gaussian smearing. The meta-GGA r²SCAN and the screened hybrid HSE06 each relaxed all the atoms, at a fixed lattice. In this stack r²SCAN has rVV10 and HSE06 has D3(BJ), and the others have no dispersion. In the model that corrects for periodic images, the sheet has its bulk crystal's permittivities over one layer's spacing, and a further 0.6 Å of vacuum, with smoothed edges, parts it from the insulator on each side. That width was fitted to the far atoms' potentials in 58 charged states of such stacks with glasses, and in five with h-BN. The learned potential PET-MAD proposed the forms. Each defect is in its lowest held charge, and a group such as OH is whole unless a note says otherwise. A layer's band edges are calculated apart, in the same functional on a k-mesh, and lined up by the potential at its inner atoms. They are the bulk material's, and lack a thin layer's confinement, though a monolayer's are those of the lone sheet. A crystal's have r²SCAN's shift from spin–orbit coupling, which nothing else has, and a glass's lie in the tails of its bands. Against 10 measured activation energies of H₂'s reaction with dangling bonds and of the H's loss, with zero-point terms, HSE06 was 0.35 eV off on average (16% of their size). That missed our marks, but beat predicting no change between like cases. The others' mean misses were: HISS 0.36 eV (17%), r²SCAN 0.39 eV (18%). At the Si and Ge of a channel, its barriers counted from H₂ in the gas were on average 0.33 eV too low (21%), and its energies to free an H atom 0.48 eV too high (18%). Some of the measured barriers count from H₂ dissolved in the oxide, which could move that first error by 0.1 eV (6%) either way. Those are all in Si, SiGe, SiC or SiO₂, and no other material's, passivant's or step's energy was checked. r²SCAN's anharmonic X–H stretches were on average 2.6% from 12 measured ones, some of them on free surfaces. That failed our check, as it did no better between like cases than predicting no change. Against 10 measured levels of dangling bonds at Si and SiC under SiO₂, HSE06 was 0.58 eV off on average (28% of the gap). That failed our check, as it did no better between like cases than predicting no change. On Si its +1/0 levels were on average 0.31 eV too low (28%), and its 0/−1 levels 0.13 eV too high (12%). On SiC those of a C adatom over a second-layer C, which may not be the measured centre, were 2.01 eV too high (62%). Against 46 measured levels of main-group defects in bulk crystals, placed in the middle of such stacks' channels, HSE06 gave a value for 43, and was 0.13 eV off on average (7% of the gap). That missed our marks, but beat predicting no change between like cases. Against 24 measured levels of transition metals placed likewise, HSE06 was 0.18 eV off on average (13% of the gap). That passed our check. Against 9 measured levels in insulators, which are less surely assigned, HSE06 gave a value for 7, and was 0.54 eV off on average (8% of the insulator's calculated gap), mostly too low. That missed our marks, but beat predicting no change between like cases. Against 36 measured valence offsets at insulators, HSE06 was 0.73 eV off on average (36% of their size), mostly too low. That missed our marks, but beat predicting no change between like cases. HSE06's isotropic hyperfine couplings were a median of 22% from 9 measured ones. That missed our marks, but beat predicting no change between like cases."], "members": [{"member": "N", "note": "In HSE06 these two charges are never the lowest together. In HSE06's charge +4, +3 and +2 the passivated vacancy has moved or spread, by the test that the bare one has. Such a charge's energies and levels include that rearrangement. Bare: In HSE06's charge +2 a neighbouring O has moved into the vacant site and left its own, which makes another defect. So a level between such a charge and another joins two different defects. Bare: In HSE06 these atoms have left their sites in the clean stack, by up to 1.5 Å: in charge +2, O162. The energies and levels of such a charge include that rearrangement. With the passivant: In HSE06 these atoms have left their sites in the clean stack, by up to 2.4 Å: in charge +4, O110, O157 and O197; in charge +3, O110 and O157; in charge +2 and +1, O110. The energies and levels of such a charge include that rearrangement. With the passivant: The starts as nitrite, in charge +5, lay too high to count or didn't keep that charge at the defect, in HSE06 too. With the passivant: In HSE06 the far atoms' potential fits the model of charge +4 poorly, so its correction is less sure.", "HSE06": -0.19, "HISS": -0.02, "TASK": -0.47, "r²SCAN": -0.39}, {"member": "NH", "note": "In HSE06 these two charges are never the lowest together. In HSE06's charge +4 the group has come apart, as H212 has left it. In HSE06's charge +3 the group has come apart, as H212 has left it. In HSE06's charge +2 the group has come apart, as H212 has left it. In HSE06's charge −1 the group has come apart, as H212 has left it. In HSE06's charge −2 the group has come apart, as H212 has left it. In HSE06's charge +4 and +3 the passivated vacancy has moved or spread, by the test that the bare one has. Such a charge's energies and levels include that rearrangement. Bare: In HSE06's charge +2 a neighbouring O has moved into the vacant site and left its own, which makes another defect. So a level between such a charge and another joins two different defects. Bare: In HSE06 these atoms have left their sites in the clean stack, by up to 1.5 Å: in charge +2, O162. The energies and levels of such a charge include that rearrangement. With the passivant: In HSE06 these atoms have left their sites in the clean stack, by up to 2.2 Å: in charge +4, O110 and O157; in charge +3 and +2, O110. The energies and levels of such a charge include that rearrangement. With the passivant: The starts as nitrite, in charge +6, lay too high to count or didn't keep that charge at the defect, in HSE06 too.", "HSE06": 4.32, "HISS": 4.58, "TASK": 4.17, "r²SCAN": 3.8}], "agreement": {"margin": 0.05, "HISS against HSE06": {"on_each_member's_sign": {"agree": 1, "disagree": 0, "too_close_to_tell": 1}, "on_each_pair's_order": {"agree": 1, "disagree": 0}, "mean_difference": 0.215, "mean_absolute_difference_as_percent_of_the_mean_size": 9.5, "mean_absolute_difference_in_changes_between_members_as_percent_of_their_mean_size": 2.0}, "TASK against HSE06": {"on_each_member's_sign": {"agree": 2, "disagree": 0}, "on_each_pair's_order": {"agree": 1, "disagree": 0}, "mean_difference": -0.215, "mean_absolute_difference_as_percent_of_the_mean_size": 9.5, "mean_absolute_difference_in_changes_between_members_as_percent_of_their_mean_size": 2.9}, "r²SCAN against HSE06": {"on_each_member's_sign": {"agree": 2, "disagree": 0}, "on_each_pair's_order": {"agree": 1, "disagree": 0}, "mean_difference": -0.36, "mean_absolute_difference_as_percent_of_the_mean_size": 16.0, "mean_absolute_difference_in_changes_between_members_as_percent_of_their_mean_size": 7.1}}}]}